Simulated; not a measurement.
{"formula": "TlNi2S3", "space_group": "P-3m1", "property": "effective masses", "method": {"name": "r²SCAN without spin–orbit coupling or phonons, as the bare bands' conductivity masses, averaged over each edge's carriers at 300 K", "program": "The DFT code and BoltzTraP2 26.3.1", "known_error": "We have no test on the edges of a gap that may lie between d levels, whose masses depend strongly on the functional."}, "notes": ["A carrier's mass is the harmonic mean over directions.", "The distance to the next band is the least at one k-point, among the states within 0.1 eV of the edge.", "Spin–orbit coupling on its heavy atoms can change the masses markedly.", "Coordinates of k are in the reciprocal axes of the conventional cell."], "caution": "Some of these results are doubtful; see the notes after them.", "structure": {"cell": {"a": 6.661, "c": 6.032}, "sites": [["Tl", "2d", "1/3", "2/3", 0.3764], ["Ni", "1a", 0, 0, 0], ["Ni", "3e", 0.5, 0, 0], ["S", "6i", 0.1707, 0.8293, 0.8152]], "relaxed_in": "r²SCAN", "starting_structure": "a calculated one from the Alexandria database"}, "values": {"electron_mass_mₑ": 0.53, "electron_masses_by_direction_mₑ": {"in the ab plane": 0.47, "along c": 0.71}, "electron_density_of_states_mass_mₑ": 1.8, "effective_density_of_conduction_states_at_300_K_per_cm3": 6e+19, "conduction_bottom_at": "near k = (0, 0.43, 0.11)", "distance_to_the_next_conduction_band_eV": 0.22, "hole_mass_mₑ": 0.49, "hole_masses_by_direction_mₑ": {"in the ab plane": 0.54, "along c": 0.4}, "hole_density_of_states_mass_mₑ": 1.7, "effective_density_of_valence_states_at_300_K_per_cm3": 5.8e+19, "valence_top_at": "M", "distance_to_the_next_valence_band_eV": 0.35}, "ground_state": {"method": "r²SCAN", "program": "dft", "energy_above_hull_meV_per_atom": 0, "magnetic_order": "none"}, "notes_on_the_results": {"notes": ["The gap of these bands, 0.46 eV, is well under HSE06's with spin–orbit coupling, 0.95, but HSE06 can overstate the gaps of such compounds, so either may be the nearer.", "The remaining notes are on the crystal's structure and ground state.", "Without spin–orbit coupling, a narrow gap in r²SCAN of a compound of Sb, Te, Hg or Tl can be too wide as well as too narrow."]}, "run_times": {"this_property": ["r²SCAN single point with band energies, 2 runs (12 atoms, 5×5×5 k-mesh): 11 s (bands at 1 k-point) and 19 s (bands at 42 k-points) on 4 vCPUs (Intel Xeon).", "r²SCAN single point with band energies, 5 runs (12 atoms, 5×5×5 k-mesh): from 12 s (bands at 254 k-points) to 21 s (bands at 320 k-points) on 16 vCPUs (Intel Xeon), summing to 80 s.", "BoltzTraP2, band interpolation and Boltzmann transport (12 atoms, 6 bands, 754 irreducible k-points): 39 s on 4 vCPUs (AMD EPYC).", "Together these used 26 vCPU-minutes."]}}